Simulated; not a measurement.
{"formula": "Ti6FeCo5", "space_group": "Cmmm", "property": "orbital make-up of the electronic states", "method": {"name": "r²SCAN, with Löwdin's projections of the states", "program": "our DFT code", "known_error": "In our tests on 61 crystals, our DFT code and VASP agreed within 0.05 eV on a centre and 1 point on a share nine times in ten, but another choice of orbitals often changes a share by 10 to 60% of itself, and typically moves a centre by 0.1 eV, or by 0.3 for an early metal's d and 0.7 for a metal's p."}, "notes": ["Our DFT code projects the states on free atoms' orbitals, made orthogonal by Löwdin's method, and our own script averages over energy, so counts and shares are approximate.", "A shell's centre is the mean energy of the middle 80% of its filled states, over all its element's atoms, and its marks are the means around their 10% and 90% points. Its count includes its share of the bonds, so a formally empty shell has one too.", "Energies are from the Fermi level, and states are counted down to −12 eV, or −17 for Ti 3d. A shell may have gaps between its marks, so its centre is a mean and needn't be a level. Weight in a distant band can pull a mark far out, and the centre too.", "Densities of states are of both spins, and are converged to about 5%, except beside narrow peaks and in dips. Those at the Fermi level are averaged over about 0.1 eV, so beside a steep edge they take in its tail.", "The rest of the states lies in shells that aren't named, such as most elements' outer s, or in no orbital, as between the atoms. Most metals' empty p shells aren't projected on, so their neighbours' counts and shares take in part of that weight.", "The remaining notes are on the crystal's structure and ground state.", "r²SCAN can give a metal moments that are too large, or that the real one lacks, and can choose the wrong order."], "values": {"filled_shells": {"Ti 3d": {"electrons_per_atom": 2.9, "centre_eV": -2.34, "lower_mark_eV": -4.1, "upper_mark_eV": -0.6}, "Fe 3d": {"electrons_per_atom": 6.9, "centre_eV": -2.02, "lower_mark_eV": -3.5, "upper_mark_eV": -0.9}, "Co 3d": {"electrons_per_atom": 7.8, "centre_eV": -2.64, "lower_mark_eV": -4.0, "upper_mark_eV": -1.4}}, "states_at_the_fermi_level_per_eV_per_atom": 0.55, "mean_states_per_eV_per_atom_in_ranges_from_the_fermi_level": {"−1.5 to 0 eV": 0.75, "−0.3 to 0 eV": 0.48, "0 to 0.3 eV": 0.59, "0 to 1.5 eV": 1.31}, "shares_at_the_fermi_level_percent": {"Ti 3d": 61, "Co 3d": 15, "Fe 3d": 4, "the rest": 19}, "states_at_the_fermi_level_per_eV_per_atom_of_its_element": {"Ti 3d": 0.68, "Fe 3d": 0.27, "Co 3d": 0.2}}, "structure": {"cell": {"a": 4.222, "b": 12.668, "c": 5.973}, "sites": [["Ti", "4k", 0, 0, 0.2477], ["Ti", "8n", 0, 0.3344, 0.249], ["Fe", "2b", 0.5, 0, 0], ["Co", "2c", 0.5, 0, 0.5], ["Co", "4i", 0, 0.1673, 0], ["Co", "4j", 0, 0.1666, 0.5]], "relaxed_in": "r²SCAN", "starting_structure": "a calculated one from the Alexandria database"}, "ground_state": {"method": "r²SCAN", "program": "our DFT code", "energy_above_hull_meV_per_atom": 0, "magnetic_order": "ferromagnetic"}, "notes_on_the_results": {"notes": ["Within 1.5 eV of the Fermi level the density of states, per eV and atom and averaged over about 0.1 eV, is highest (2.61) at +1.25 eV. Within 1.5 eV of the Fermi level it is lowest (0.41) at −0.35 eV."]}, "run_times": {"this_property": ["Our DFT code, r²SCAN single point with density of states (12 atoms, 486 k-points, 2,816-point k-mesh for the density of states, spin-polarised): 2.8 min on 16 vCPUs (Intel Xeon)."]}}